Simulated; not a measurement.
{"formula": "V8Mn", "space_group": "I4/mmm", "property": "surface energy and work function", "of": {"face": "(3 1 0)", "termination": "half a plane of V2Mn, with 3 V at 0.94 Å beneath it as cut"}, "method": {"name": "r²SCAN on a slab", "program": "dft", "known_error": "In our r²SCAN tests on four faces of Fe and Ni, work functions were 0.25 to 1.0 eV too low, and Fe's mean surface energy matched measurement; other magnets' are untested."}, "notes": ["The surface stress is rough: in our test on one face of a metal, it went from 0.8 to 1.9 N/m with the mesh and the thickness.", "The moments are sizes, for each element's outermost atoms, however deep those lie. Each is within a sphere whose radius is about 0.4 of its atom's shortest bond, so a change in that bond at the face changes the value by that alone.", "The cut leaves half of one plane on each side, and a face that ends in a whole plane can have very different values.", "The cut breaks 53.2 V–V (2.56 to 3.00 Å) and 19.4 V–Mn (2.52 to 2.97 Å) bonds per nm², for the two new faces together.", "The slab is bare and stoichiometric. A learned potential (PET-OMat) chose its cut and starting positions, from which r²SCAN relaxed it. A reconstruction may have been missed, and no other thickness was tried.", "The remaining notes are on the crystal's structure and ground state.", "r²SCAN can give a metal moments that are too large, or that the real one lacks, and can choose the wrong order."], "caution": "Some of these results are doubtful; see the notes after them.", "structure": {"cell": {"a": 8.902, "c": 2.936}, "sites": [["V", "8h", 0.3372, 0.3372, 0], ["V", "8i", 0.3337, 0, 0], ["Mn", "2a", 0, 0, 0]], "relaxed_in": "r²SCAN", "starting_structure": "a calculated one from the Alexandria database", "slab": {"atoms": 72, "thickness_A": 11.3, "surface_cell": {"a": 2.94, "b": 28.15, "gamma": 90.0}}}, "values": {"surface_energy_J_per_m2": 2.64, "work_function_eV": 3.75, "tensile_surface_stress_averaged_over_directions_N_per_m": 0.7, "outer_atoms_move_out_from_slab_middle_A": {"Mn": 0.15, "V": {"least": -0.32, "greatest": 0.01}}, "moment_within_spheres_of_topmost_atoms_μB": {"Mn": 3.64, "V": 1.4}, "their_moment_within_spheres_in_the_crystal_μB": {"Mn": 1.19, "V": 0.04}}, "ground_state": {"method": "r²SCAN", "program": "dft", "energy_above_hull_meV_per_atom": 14, "magnetic_order": "ferrimagnetic", "kind_of_order_is_decided_in_this_method": false}, "notes_on_the_results": {"notes": ["The slab was started in the crystal's magnetic order, and no other was tried, but the spins of some V atoms near a face turned over.", "Another cut of this face, which the learned potential puts about as low or lower, wasn't calculated to the end or failed a check.", "The remaining notes are on the crystal's structure and ground state.", "The magnetic order is undecided, since the lowest states are too close to rank with confidence."]}, "run_times": {"this_property": ["The learned potential PET-OMat, first guess at the structure, which DFT may not use (9 atoms): 9 s on 4 vCPUs (Intel Xeon).", "The learned potential PET-OMat, screening and relaxations of candidate slabs, 4 runs (at most 96 atoms): from 46 s (1 face) to 1.9 min (11 faces) on 16 vCPUs, summing to 4.9 min.", "r²SCAN relaxation in a fixed cell, 5 runs (spin-polarised, cell with vacuum): from 64 s (18 atoms, 78 k-points, 6 steps) to 27 min (72 atoms, 26 k-points, 10 steps) on 16 vCPUs, summing to 61 min.", "r²SCAN single point, 9 runs (spin-polarised): from 60 s (18 atoms, 171 k-points, cell with vacuum) to 17 min (72 atoms, 38 k-points, cell with vacuum) on 16 vCPUs, summing to 46 min.", "Together these used 30 vCPU-hours.", "These runs were for 5 cuts of its faces together."]}}